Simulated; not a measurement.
{"formula": "Na3WO4Cl", "space_group": "P4/nmm", "property": "lattice thermal conductivity", "of": {"temperature_K": 600}, "method": {"name": "the phonons' Boltzmann equation with three-phonon, four-phonon and isotope scattering, and wave-like tunnelling between branches, on forces from r²SCAN", "program": "The DFT code, phono3py 4.13 and FourPhonon 1.3, with our own scripts for the force constants", "known_error": "In our tests near 300 K, some in PBEsol, crystals that were too anharmonic for this method or had imaginary modes came out at 0.3 to 4 times the measured value."}, "notes": ["An element's sites are numbered in the order in which the structure lists them.", "Wavevectors q are in the reciprocal axes of the conventional cell.", "The values leave out spin–orbit coupling.", "The remaining notes are on the crystal's structure and ground state.", "In a wide-gap oxide of Ti, V, Nb, Ta, Mo or W, the gap in r²SCAN is typically 0 to 15% below the measured edge of absorption, by our tests."], "caution": "Some of these results are doubtful; see the notes after them.", "values": {"conductivity_W_per_m_K": null}, "structure": {"origin_choice": 2, "cell": {"a": 7.466, "c": 5.31}, "sites": [["Na", "2c", 0.25, 0.25, 0.3536], ["Na", "4d", 0, 0, 0], ["W", "2b", 0.75, 0.25, 0.5], ["O", "8i", 0.25, 0.5593, 0.298], ["Cl", "2c", 0.25, 0.25, 0.8386]], "relaxed_in": "r²SCAN", "starting_structure": "a measured one from the Crystallography Open Database"}, "ground_state": {"method": "r²SCAN", "program": "dft", "energy_above_hull_meV_per_atom": 3, "magnetic_order": "none"}, "notes_on_the_results": {"notes": ["The conductivity isn't settled, since at 600 K the calculated widths of its phonons are on average 18.3% of their frequencies, counting none as over 100%, and we trust this perturbation theory only up to 8%. Without four-phonon scattering, whose calculated rates are unsure once they are so high, the mean width would be 8.1%. The fitted force constants give no imaginary phonon.", "The solution itself came to 0.69 W/(m K), as a mean over directions. That and the figures below may be far off, and count as no values. In our tests, crystals that were too anharmonic mostly came out at 0.4 to 0.9 times their measured conductivities, but CuI at 4 times. The force constants were fitted to the forces in 66 randomly displaced supercells, with Born charges found by perturbation theory with r²SCAN.", "By direction, the solution came to 0.73 W/(m K) in the plane of a and b, and 0.61 along c.", "The heat capacity is 2.36 MJ/(m³ K). In displacements as large as classical thermal motion's, the cubic forces are 24% of the harmonic ones. The strongest bonds set that figure, which says little of a loosely held atom. Over all the modes, most of which carry little heat, the phonons' widths are on average 18.3% of their frequencies, and would be 8.1% without four-phonon scattering. Four-phonon collisions make 32% of the scattering of those that carry the heat.", "Half of the heat is carried by phonons below 51 cm⁻¹, and nine tenths below 277, in a spectrum that reaches 945 and whose widest gap runs from 378 to 816. Half is carried by free paths of over 2.2 nm, in modes that hold 1.5% of the heat capacity. Half is carried by phonons that are faster than 2.0 km/s, and half by those that live longer than 1.1 ps. These medians follow whichever modes still carry the heat, so more scattering can raise them.", "By frequency, in steps of 100 cm⁻¹ from zero, the shares of the heat are 69, 15, 6, 3, 0, 0, 0, 0 and 6%. By branch, counted from the lowest at each wavevector, the first 6 carry 17, 24, 19, 3, 3 and 1%, and the other 48 together 33%.", "These are the 8 modes with the largest shares of the heat on this mesh of 441 wavevectors, each with its number of equivalent wavevectors, its frequency, speed and lifetime, and their joint share: branch 3 at q = (1/7, 0, 0), ×4, 28 cm⁻¹, 4.2 km/s, 4.7 ps, 5.3%; branch 2 at q = (1/7, 0, 1/9), ×8, 23 cm⁻¹, 2.4 km/s, 6.7 ps, 4.6%; branch 2 at q = (1/7, 0, 0), ×4, 16 cm⁻¹, 2.5 km/s, 7.0 ps, 2.8%; branch 3 at q = (1/7, 1/7, 0), ×4, 38 cm⁻¹, 4.0 km/s, 2.8 ps, 2.6%; branch 3 at q = (1/7, 0, 1/9), ×8, 38 cm⁻¹, 3.7 km/s, 1.6 ps, 2.6%; branch 1 at q = (1/7, 1/7, 1/9), ×8, 27 cm⁻¹, 2.3 km/s, 3.8 ps, 2.1%; branch 3 at q = (0, 0, 1/9), ×2, 29 cm⁻¹, 4.0 km/s, 3.7 ps, 2.1%; branch 1 at q = (1/7, 0, 1/9), ×8, 23 cm⁻¹, 2.3 km/s, 2.8 ps, 1.8%. The modes nearest Γ also stand for the longer waves that the mesh misses, so their shares, and those of the lowest frequencies, depend on the mesh. The four-phonon rates are sampled at random, so the lifetime and share of a mode that is scattered mostly that way can be far off.", "It would be 63% higher without four-phonon scattering, the same with one isotope of each element, and the same by relaxation times, which treat every collision as resisting the flow. Tunnelling between modes gives 50% of it, or 0.35 W/(m K), which is left out of the shares of the heat above. Our own correction for the longest sound waves, which phono3py's mesh samples poorly, gives 6% of the conductivity. In grains of 100 nm, whose walls scatter every phonon, it is 0.67 W/(m K), or 97% as much. That includes 0.35 W/(m K) of tunnelling, which was calculated again with the walls' scattering added to the modes' widths. Of the heat in those grains, tunnelling aside, half is carried below 54 cm⁻¹ and nine tenths below 282, and the lowest three branches carry 58%. With tunnelling, the conductivity within such a grain is 0.71 W/(m K) along a, 0.71 along b and 0.60 along c. Tunnelling isn't calculated again for the mean values without four-phonon scattering and with one isotope of each element, but is held at 0.35 W/(m K).", "By the fitted force constants, the lowest optical mode at Γ is 70 cm⁻¹, moving the atoms mostly along c, with 75% of its kinetic energy on W and 25% on O; and the lowest mode of the waves that double the cell, at X, is 48 cm⁻¹, moving the atoms mostly along c, with 58% of its kinetic energy on W, 19% on O and 14% on Na (11% on Na2). A mode can be low because its atoms are heavy, so these shares needn't show which atom is held most loosely.", "At 600 K its phonons are strongly damped. Heat then also shifts their frequencies, which is left out, and can change the value by a third or more. The widths and the four-phonon share may be too high, and the conductivity too low, since the crystal has stiff bonds, with phonons up to 945 cm⁻¹, and where such bonds swing, as in a molecular ion, this method can overstate four-phonon scattering.", "A separate calculation of its harmonic spectrum, by frozen waves, found no imaginary mode at its own wavevectors."]}, "run_times": {"this_property": ["Drawing of randomly displaced supercells: 2 s on 4 vCPUs (AMD EPYC).", "r²SCAN single point, 60 runs: from 7 s (90 atoms, 2 k-points) to 21 s (90 atoms, 2×2×2 k-mesh) on 16 vCPUs (AMD EPYC), summing to 10 min.", "r²SCAN single point, 10 runs: from 14 s to 19 s (both of those: 54 atoms, 4 k-points) on 4 vCPUs (AMD EPYC), summing to 2.7 min.", "r²SCAN DFPT permittivity and Born charges with their ground state (18 atoms, 45 k-points, further k-points of its own for the field's response): 20 s on 16 vCPUs (Intel Xeon).", "phono3py and FourPhonon, phonon Boltzmann transport with three-phonon scattering and randomly sampled four-phonon processes, after a fit of force constants to given forces (18 atoms, 441 three-phonon q-points): 2.7 min on 16 vCPUs (Intel Xeon).", "Together these used 3.8 vCPU-hours."]}}